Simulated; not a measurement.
{"series": "F atoms in place of O in amorphous Ga–Zn oxide (Ga:Zn = 2:1)", "what_changes": "the site, named by the metals about the O that was taken out", "about": "These values are gathered from the members' own records, and the series may have further members that aren't given here. A pair of members is compared in the methods that have both. The methods disagree on it if two put it in opposite orders, each by more than any stated margin, and it's otherwise too close to tell if one is within that margin. Signs are counted likewise. A percentage is null where the mean size is within the margin. Agreement between methods doesn't show that they're right.", "quantities": [{"quantity": "the level (+1/−1) from the conduction edge, in eV", "methods_and_checks": ["Plane-wave PAW DFT in our DFT code, in periodic amorphous cells of about 72 metal atoms that a learned potential quenched and r²SCAN relaxed. r²SCAN found the structures, and the hybrids are single points there. DD-PBE0 has 1/ε∞ of exact exchange, and HISS is a double range-separated hybrid. Each site is an O that was chosen at random, apart from its cell's others. \"HSE06, relaxed\" is no single point, but has each structure converged again in HSE06. At each charge DFT relaxed starting structures about the site. Where a first round of those gave a form of the wanted sort, with an even number of electrons, a learned potential proposed more. The lowest form of that sort was taken, which needn't be the lowest in the cell. Where hops were searched, it then settled, step by step, into any lower minimum that it reaches with its charge kept, either over less than 0.2 eV or, if that minimum is no hop away, by a way no higher than its lowest hop. The film wasn't annealed about it. At +1 it's the ion F⁻ at the chosen O's site, or within 2.5 Å of it. At −1, r²SCAN searched for a form that traps two further electrons on metals, of which one lies within 4.2 Å of that site or of the ion. Where there is none, or the level (+1/−1) lies over the conduction edge, it's a shallow donor as far as this search shows, and any such trap is at most metastable. Its starts had the ion at or beside its site, so that form and level are for an ion that has had no time to diffuse away. Parting into a neutral vacancy and a distant ion is often lower, and is estimated apart, where both were calculated. That adds the vacancy's formation energy to that of the added ion that is its cell's lowest in r²SCAN, with no interaction or barrier. Charge 0 wasn't searched, since all three traps of one electron that we tested gave it to the band in a larger cell. A formation energy has the Fermi level at the same method's conduction edge, counts F from ½F₂ and O from ½O₂ at rest, and has Kumagai and Oba's correction for a charge's images. A level (q/q′) is the Fermi level at which those charges' lowest forms tie. Unless they say otherwise, levels are counted from the same method's conduction edge in the perfect cell, with its atoms at rest, so a positive one is in the band. The valence edge is that cell's highest filled level, and a level under it means that the holes would rather be in the band. Two charges' forms may lie at different places, and what is calculated from both then includes the energy of that move. A site that has no such form, as one that traps nothing, has no value. At 30 sites of ten such defects in three compositions, r²SCAN's search was repeated with up to twice the starts and other random shakes. Of their 55 forms, 51 kept their energy within 0.05 eV. The other four differed by 0.3 to 0.5 eV (20 to 35% of r²SCAN's mean gap), two each way, so a search can miss a lower form. The two that fell were among the five traps beside F or Cl, so the level (+1/−1) may well be too high, there by 0.15 eV. In cells four times as large, relaxed again in r²SCAN at the lower cutoff and with no new search, 55 formation energies moved by 0.13 eV, and 39 levels by 0.12 (root mean squares; both about 9% of that gap). Those of charged added O, of two holes and of two trapped electrons moved by up to 0.5. At the same structures, 16 r²SCAN levels differed in VASP by 0.04 eV, and 47 formation energies by 0.08 (root mean squares; 3 and 6% of that gap). From each method's conduction edge, 27 two-electron levels of added O, and of N, F or Cl in an O's place, lay on average 0.60 eV higher in r²SCAN than in the RPA with G₀W₀'s edge, and 0.42 higher in HSE06 (20 and 14% of G₀W₀'s gap). DD-PBE0's and HISS's differed from the RPA's by 2 and 4% of it (root mean squares). No energy or level of this defect in an amorphous film was compared with a measurement, so those and their trends with composition are unchecked. In crystals, the enthalpies of making ZnF₂ and GaF₃ from their metals' oxides and F₂, with O₂ given off, were compared with measured ones, at 298 K and with r²SCAN's harmonic modes. HSE06's were 2.5% off (0.05 eV for each F; a root mean square), within our bar of 0.2 eV, r²SCAN's and DD-PBE0's 3%, and HISS's 6%. In crystalline In₂O₃ and ZnO, r²SCAN's search found no form that traps further electrons. That agrees with measured films of In₂O₃ and (Mg,Zn)O, in which F is a shallow donor, though most of their F gives no carrier. HSE06's gap of amorphous InGaZnO₄ is 21% under measured ones, and DD-PBE0's and HISS's are 8 to 9% over."], "members": [{"member": "cell 1, site 114 (Ga3)", "note": "Its charges' forms lie 3.3 Å apart.", "r²SCAN": 0.33, "HSE06": 0.05, "DD-PBE0": -0.46, "HISS": -0.22, "HSE06, relaxed": 0.03}, {"member": "cell 1, site 127 (Ga2Zn)", "note": "A form of it settled lower while its hops were searched.", "r²SCAN": 0.33, "HSE06": 0.11, "DD-PBE0": -0.4, "HISS": -0.18, "HSE06, relaxed": 0.09}, {"member": "cell 2, site 149 (Ga3)", "note": "A form of it settled lower while its hops were searched.", "r²SCAN": 0.29, "HSE06": 0.05, "DD-PBE0": -0.53, "HISS": -0.42, "HSE06, relaxed": 0.01}, {"member": "cell 2, site 156 (Ga3)", "r²SCAN": 0.3, "HSE06": 0.03, "DD-PBE0": -0.5, "HISS": -0.29, "HSE06, relaxed": 0.01}, {"member": "cell 3, site 167 (Ga3)", "note": "A form of it settled lower while its hops were searched.", "r²SCAN": 0.67, "HSE06": 0.45, "DD-PBE0": -0.05, "HISS": 0.22, "HSE06, relaxed": 0.42}, {"member": "cell 3, site 93 (Ga2Zn2)", "r²SCAN": 0.75, "HSE06": 0.52, "DD-PBE0": 0.0, "HISS": 0.24, "HSE06, relaxed": 0.49}, {"member": "cell 4, site 104 (Ga2Zn)", "r²SCAN": 0.74, "HSE06": 0.56, "DD-PBE0": 0.07, "HISS": 0.4, "HSE06, relaxed": 0.55}, {"member": "cell 4, site 161 (Ga2Zn)", "r²SCAN": 0.39, "HSE06": 0.15, "DD-PBE0": -0.39, "HISS": -0.16, "HSE06, relaxed": 0.12}, {"member": "cell 5, site 118 (Ga2Zn2)", "r²SCAN": 0.88, "HSE06": 0.68, "DD-PBE0": 0.2, "HISS": 0.51, "HSE06, relaxed": 0.66}, {"member": "cell 5, site 164 (Ga2Zn)", "note": "A form of it settled lower while its hops were searched.", "r²SCAN": 0.71, "HSE06": 0.5, "DD-PBE0": 0.03, "HISS": 0.36, "HSE06, relaxed": 0.48}, {"member": "cell 6, site 112 (Ga3)", "r²SCAN": 0.31, "HSE06": 0.08, "DD-PBE0": -0.45, "HISS": -0.25, "HSE06, relaxed": 0.06}, {"member": "cell 6, site 79 (Ga3)", "r²SCAN": 0.14, "HSE06": -0.14, "DD-PBE0": -0.68, "HISS": -0.48, "HSE06, relaxed": -0.16}, {"member": "cell 7, site 112 (Ga2Zn)", "note": "A form of it settled lower while its hops were searched.", "r²SCAN": 0.67, "HSE06": 0.47, "DD-PBE0": -0.04, "HISS": 0.27, "HSE06, relaxed": 0.43}, {"member": "cell 7, site 136 (Ga2Zn)", "note": "A form of it settled lower while its hops were searched.", "r²SCAN": 0.41, "HSE06": 0.16, "DD-PBE0": -0.38, "HISS": -0.18, "HSE06, relaxed": 0.15}, {"member": "cell 8, site 138 (Ga2Zn2)", "r²SCAN": 0.42, "HSE06": 0.15, "DD-PBE0": -0.38, "HISS": -0.19, "HSE06, relaxed": 0.13}, {"member": "cell 8, site 148 (Ga2Zn)", "r²SCAN": 0.73, "HSE06": 0.52, "DD-PBE0": 0.03, "HISS": 0.33, "HSE06, relaxed": 0.5}], "agreement": {"margin": 0.05, "all methods": {"on_each_member's_sign": {"agree": 2, "disagree": 9, "too_close_to_tell": 5}, "on_each_pair's_order": {"agree": 90, "disagree": 0, "too_close_to_tell": 30}}, "HSE06 against r²SCAN": {"on_each_member's_sign": {"agree": 12, "disagree": 1, "too_close_to_tell": 3}, "on_each_pair's_order": {"agree": 93, "disagree": 0, "too_close_to_tell": 27}, "mean_difference": -0.233, "mean_absolute_difference_as_percent_of_the_mean_size": 46.2, "mean_absolute_difference_in_changes_between_members_as_percent_of_their_mean_size": 13.9}, "DD-PBE0 against r²SCAN": {"on_each_member's_sign": {"agree": 2, "disagree": 9, "too_close_to_tell": 5}, "on_each_pair's_order": {"agree": 93, "disagree": 0, "too_close_to_tell": 27}, "mean_difference": -0.75, "mean_absolute_difference_as_percent_of_the_mean_size": 148.7, "mean_absolute_difference_in_changes_between_members_as_percent_of_their_mean_size": 23.8}, "HISS against r²SCAN": {"on_each_member's_sign": {"agree": 7, "disagree": 9}, "on_each_pair's_order": {"agree": 91, "disagree": 0, "too_close_to_tell": 29}, "mean_difference": -0.507, "mean_absolute_difference_as_percent_of_the_mean_size": 100.5, "mean_absolute_difference_in_changes_between_members_as_percent_of_their_mean_size": 50.0}, "HSE06, relaxed against r²SCAN": {"on_each_member's_sign": {"agree": 12, "disagree": 1, "too_close_to_tell": 3}, "on_each_pair's_order": {"agree": 96, "disagree": 0, "too_close_to_tell": 24}, "mean_difference": -0.256, "mean_absolute_difference_as_percent_of_the_mean_size": 50.8, "mean_absolute_difference_in_changes_between_members_as_percent_of_their_mean_size": 14.1}}}, {"quantity": "the formation energy at charge +1, in eV", "methods_and_checks": ["Plane-wave PAW DFT in our DFT code, in periodic amorphous cells of about 72 metal atoms that a learned potential quenched and r²SCAN relaxed. r²SCAN found the structures, and the hybrids are single points there. DD-PBE0 has 1/ε∞ of exact exchange, and HISS is a double range-separated hybrid. Each site is an O that was chosen at random, apart from its cell's others. \"HSE06, relaxed\" is no single point, but has each structure converged again in HSE06. At each charge DFT relaxed starting structures about the site. Where a first round of those gave a form of the wanted sort, with an even number of electrons, a learned potential proposed more. The lowest form of that sort was taken, which needn't be the lowest in the cell. Where hops were searched, it then settled, step by step, into any lower minimum that it reaches with its charge kept, either over less than 0.2 eV or, if that minimum is no hop away, by a way no higher than its lowest hop. The film wasn't annealed about it. At +1 it's the ion F⁻ at the chosen O's site, or within 2.5 Å of it. At −1, r²SCAN searched for a form that traps two further electrons on metals, of which one lies within 4.2 Å of that site or of the ion. Where there is none, or the level (+1/−1) lies over the conduction edge, it's a shallow donor as far as this search shows, and any such trap is at most metastable. Its starts had the ion at or beside its site, so that form and level are for an ion that has had no time to diffuse away. Parting into a neutral vacancy and a distant ion is often lower, and is estimated apart, where both were calculated. That adds the vacancy's formation energy to that of the added ion that is its cell's lowest in r²SCAN, with no interaction or barrier. Charge 0 wasn't searched, since all three traps of one electron that we tested gave it to the band in a larger cell. A formation energy has the Fermi level at the same method's conduction edge, counts F from ½F₂ and O from ½O₂ at rest, and has Kumagai and Oba's correction for a charge's images. A level (q/q′) is the Fermi level at which those charges' lowest forms tie. Unless they say otherwise, levels are counted from the same method's conduction edge in the perfect cell, with its atoms at rest, so a positive one is in the band. The valence edge is that cell's highest filled level, and a level under it means that the holes would rather be in the band. Two charges' forms may lie at different places, and what is calculated from both then includes the energy of that move. A site that has no such form, as one that traps nothing, has no value. At 30 sites of ten such defects in three compositions, r²SCAN's search was repeated with up to twice the starts and other random shakes. Of their 55 forms, 51 kept their energy within 0.05 eV. The other four differed by 0.3 to 0.5 eV (20 to 35% of r²SCAN's mean gap), two each way, so a search can miss a lower form. The two that fell were among the five traps beside F or Cl, so the level (+1/−1) may well be too high, there by 0.15 eV. In cells four times as large, relaxed again in r²SCAN at the lower cutoff and with no new search, 55 formation energies moved by 0.13 eV, and 39 levels by 0.12 (root mean squares; both about 9% of that gap). Those of charged added O, of two holes and of two trapped electrons moved by up to 0.5. At the same structures, 16 r²SCAN levels differed in VASP by 0.04 eV, and 47 formation energies by 0.08 (root mean squares; 3 and 6% of that gap). From each method's conduction edge, 27 two-electron levels of added O, and of N, F or Cl in an O's place, lay on average 0.60 eV higher in r²SCAN than in the RPA with G₀W₀'s edge, and 0.42 higher in HSE06 (20 and 14% of G₀W₀'s gap). DD-PBE0's and HISS's differed from the RPA's by 2 and 4% of it (root mean squares). No energy or level of this defect in an amorphous film was compared with a measurement, so those and their trends with composition are unchecked. In crystals, the enthalpies of making ZnF₂ and GaF₃ from their metals' oxides and F₂, with O₂ given off, were compared with measured ones, at 298 K and with r²SCAN's harmonic modes. HSE06's were 2.5% off (0.05 eV for each F; a root mean square), within our bar of 0.2 eV, r²SCAN's and DD-PBE0's 3%, and HISS's 6%. In crystalline In₂O₃ and ZnO, r²SCAN's search found no form that traps further electrons. That agrees with measured films of In₂O₃ and (Mg,Zn)O, in which F is a shallow donor, though most of their F gives no carrier. HSE06's gap of amorphous InGaZnO₄ is 21% under measured ones, and DD-PBE0's and HISS's are 8 to 9% over."], "members": [{"member": "cell 1, site 114 (Ga3)", "r²SCAN": 0.31, "HSE06": 0.64, "DD-PBE0": 1.19, "HISS": 1.06, "HSE06, relaxed": 0.66}, {"member": "cell 1, site 127 (Ga2Zn)", "note": "A form of it settled lower while its hops were searched.", "r²SCAN": -0.21, "HSE06": 0.01, "DD-PBE0": 0.49, "HISS": 0.3, "HSE06, relaxed": 0.02}, {"member": "cell 2, site 149 (Ga3)", "note": "Its own metals are Ga2. A form of it settled lower while its hops were searched.", "r²SCAN": -0.89, "HSE06": -0.58, "DD-PBE0": -0.01, "HISS": -0.08, "HSE06, relaxed": -0.55}, {"member": "cell 2, site 156 (Ga3)", "note": "Its own metals are Ga2.", "r²SCAN": -0.6, "HSE06": -0.28, "DD-PBE0": 0.25, "HISS": 0.08, "HSE06, relaxed": -0.25}, {"member": "cell 3, site 167 (Ga3)", "note": "Its own metals are Ga2. A form of it settled lower while its hops were searched.", "r²SCAN": 0.18, "HSE06": 0.55, "DD-PBE0": 1.18, "HISS": 1.15, "HSE06, relaxed": 0.58}, {"member": "cell 3, site 93 (Ga2Zn2)", "note": "Its own metals are GaZn.", "r²SCAN": -0.74, "HSE06": -0.48, "DD-PBE0": 0.05, "HISS": -0.1, "HSE06, relaxed": -0.45}, {"member": "cell 4, site 104 (Ga2Zn)", "note": "Its own metals are Ga2.", "r²SCAN": -0.43, "HSE06": -0.1, "DD-PBE0": 0.44, "HISS": 0.29, "HSE06, relaxed": -0.1}, {"member": "cell 4, site 161 (Ga2Zn)", "note": "Its own metals are GaZn.", "r²SCAN": -0.42, "HSE06": -0.12, "DD-PBE0": 0.42, "HISS": 0.26, "HSE06, relaxed": -0.09}, {"member": "cell 5, site 118 (Ga2Zn2)", "note": "Its own metals are Ga2. ", "r²SCAN": -0.38, "HSE06": -0.13, "DD-PBE0": 0.4, "HISS": 0.19, "HSE06, relaxed": -0.11}, {"member": "cell 5, site 164 (Ga2Zn)", "note": "Its own metals are GaZn. A form of it settled lower while its hops were searched.", "r²SCAN": -0.77, "HSE06": -0.52, "DD-PBE0": -0.05, "HISS": -0.33, "HSE06, relaxed": -0.5}, {"member": "cell 6, site 112 (Ga3)", "note": "Its own metals are Ga2.", "r²SCAN": -0.12, "HSE06": 0.16, "DD-PBE0": 0.7, "HISS": 0.57, "HSE06, relaxed": 0.19}, {"member": "cell 6, site 79 (Ga3)", "note": "Its own metals are Ga2.", "r²SCAN": 0.5, "HSE06": 0.81, "DD-PBE0": 1.36, "HISS": 1.25, "HSE06, relaxed": 0.83}, {"member": "cell 7, site 112 (Ga2Zn)", "note": "Its own metals are GaZn. A form of it settled lower while its hops were searched.", "r²SCAN": -0.72, "HSE06": -0.45, "DD-PBE0": 0.09, "HISS": -0.05, "HSE06, relaxed": -0.37}, {"member": "cell 7, site 136 (Ga2Zn)", "note": "Its own metals are GaZn. A form of it settled lower while its hops were searched.", "r²SCAN": -0.7, "HSE06": -0.44, "DD-PBE0": 0.06, "HISS": -0.11, "HSE06, relaxed": -0.4}, {"member": "cell 8, site 138 (Ga2Zn2)", "note": "Its own metals are GaZn2. ", "r²SCAN": -0.4, "HSE06": -0.09, "DD-PBE0": 0.44, "HISS": 0.27, "HSE06, relaxed": -0.07}, {"member": "cell 8, site 148 (Ga2Zn)", "note": "Its own metals are GaZn.", "r²SCAN": -0.61, "HSE06": -0.33, "DD-PBE0": 0.19, "HISS": -0.01, "HSE06, relaxed": -0.31}], "agreement": {"margin": 0.05, "all methods": {"on_each_member's_sign": {"agree": 3, "disagree": 10, "too_close_to_tell": 3}, "on_each_pair's_order": {"agree": 99, "disagree": 2, "too_close_to_tell": 19}}, "HSE06 against r²SCAN": {"on_each_member's_sign": {"agree": 14, "disagree": 1, "too_close_to_tell": 1}, "on_each_pair's_order": {"agree": 108, "disagree": 0, "too_close_to_tell": 12}, "mean_difference": 0.291, "mean_absolute_difference_as_percent_of_the_mean_size": 58.3, "mean_absolute_difference_in_changes_between_members_as_percent_of_their_mean_size": 9.7}, "DD-PBE0 against r²SCAN": {"on_each_member's_sign": {"agree": 3, "disagree": 10, "too_close_to_tell": 3}, "on_each_pair's_order": {"agree": 104, "disagree": 0, "too_close_to_tell": 16}, "mean_difference": 0.825, "mean_absolute_difference_as_percent_of_the_mean_size": 165.4, "mean_absolute_difference_in_changes_between_members_as_percent_of_their_mean_size": 17.2}, "HISS against r²SCAN": {"on_each_member's_sign": {"agree": 7, "disagree": 7, "too_close_to_tell": 2}, "on_each_pair's_order": {"agree": 99, "disagree": 2, "too_close_to_tell": 19}, "mean_difference": 0.671, "mean_absolute_difference_as_percent_of_the_mean_size": 134.6, "mean_absolute_difference_in_changes_between_members_as_percent_of_their_mean_size": 29.5}, "HSE06, relaxed against r²SCAN": {"on_each_member's_sign": {"agree": 14, "disagree": 1, "too_close_to_tell": 1}, "on_each_pair's_order": {"agree": 107, "disagree": 0, "too_close_to_tell": 13}, "mean_difference": 0.318, "mean_absolute_difference_as_percent_of_the_mean_size": 63.7, "mean_absolute_difference_in_changes_between_members_as_percent_of_their_mean_size": 9.9}}}, {"quantity": "the formation energy at charge −1, in eV", "methods_and_checks": ["Plane-wave PAW DFT in our DFT code, in periodic amorphous cells of about 72 metal atoms that a learned potential quenched and r²SCAN relaxed. r²SCAN found the structures, and the hybrids are single points there. DD-PBE0 has 1/ε∞ of exact exchange, and HISS is a double range-separated hybrid. Each site is an O that was chosen at random, apart from its cell's others. \"HSE06, relaxed\" is no single point, but has each structure converged again in HSE06. At each charge DFT relaxed starting structures about the site. Where a first round of those gave a form of the wanted sort, with an even number of electrons, a learned potential proposed more. The lowest form of that sort was taken, which needn't be the lowest in the cell. Where hops were searched, it then settled, step by step, into any lower minimum that it reaches with its charge kept, either over less than 0.2 eV or, if that minimum is no hop away, by a way no higher than its lowest hop. The film wasn't annealed about it. At +1 it's the ion F⁻ at the chosen O's site, or within 2.5 Å of it. At −1, r²SCAN searched for a form that traps two further electrons on metals, of which one lies within 4.2 Å of that site or of the ion. Where there is none, or the level (+1/−1) lies over the conduction edge, it's a shallow donor as far as this search shows, and any such trap is at most metastable. Its starts had the ion at or beside its site, so that form and level are for an ion that has had no time to diffuse away. Parting into a neutral vacancy and a distant ion is often lower, and is estimated apart, where both were calculated. That adds the vacancy's formation energy to that of the added ion that is its cell's lowest in r²SCAN, with no interaction or barrier. Charge 0 wasn't searched, since all three traps of one electron that we tested gave it to the band in a larger cell. A formation energy has the Fermi level at the same method's conduction edge, counts F from ½F₂ and O from ½O₂ at rest, and has Kumagai and Oba's correction for a charge's images. A level (q/q′) is the Fermi level at which those charges' lowest forms tie. Unless they say otherwise, levels are counted from the same method's conduction edge in the perfect cell, with its atoms at rest, so a positive one is in the band. The valence edge is that cell's highest filled level, and a level under it means that the holes would rather be in the band. Two charges' forms may lie at different places, and what is calculated from both then includes the energy of that move. A site that has no such form, as one that traps nothing, has no value. At 30 sites of ten such defects in three compositions, r²SCAN's search was repeated with up to twice the starts and other random shakes. Of their 55 forms, 51 kept their energy within 0.05 eV. The other four differed by 0.3 to 0.5 eV (20 to 35% of r²SCAN's mean gap), two each way, so a search can miss a lower form. The two that fell were among the five traps beside F or Cl, so the level (+1/−1) may well be too high, there by 0.15 eV. In cells four times as large, relaxed again in r²SCAN at the lower cutoff and with no new search, 55 formation energies moved by 0.13 eV, and 39 levels by 0.12 (root mean squares; both about 9% of that gap). Those of charged added O, of two holes and of two trapped electrons moved by up to 0.5. At the same structures, 16 r²SCAN levels differed in VASP by 0.04 eV, and 47 formation energies by 0.08 (root mean squares; 3 and 6% of that gap). From each method's conduction edge, 27 two-electron levels of added O, and of N, F or Cl in an O's place, lay on average 0.60 eV higher in r²SCAN than in the RPA with G₀W₀'s edge, and 0.42 higher in HSE06 (20 and 14% of G₀W₀'s gap). DD-PBE0's and HISS's differed from the RPA's by 2 and 4% of it (root mean squares). No energy or level of this defect in an amorphous film was compared with a measurement, so those and their trends with composition are unchecked. In crystals, the enthalpies of making ZnF₂ and GaF₃ from their metals' oxides and F₂, with O₂ given off, were compared with measured ones, at 298 K and with r²SCAN's harmonic modes. HSE06's were 2.5% off (0.05 eV for each F; a root mean square), within our bar of 0.2 eV, r²SCAN's and DD-PBE0's 3%, and HISS's 6%. In crystalline In₂O₃ and ZnO, r²SCAN's search found no form that traps further electrons. That agrees with measured films of In₂O₃ and (Mg,Zn)O, in which F is a shallow donor, though most of their F gives no carrier. HSE06's gap of amorphous InGaZnO₄ is 21% under measured ones, and DD-PBE0's and HISS's are 8 to 9% over."], "members": [{"member": "cell 1, site 114 (Ga3)", "note": "Its own metals are Ga.", "r²SCAN": 0.97, "HSE06": 0.73, "DD-PBE0": 0.27, "HISS": 0.61, "HSE06, relaxed": 0.71}, {"member": "cell 1, site 127 (Ga2Zn)", "note": "Its own metals are GaZn2.", "r²SCAN": 0.45, "HSE06": 0.22, "DD-PBE0": -0.32, "HISS": -0.07, "HSE06, relaxed": 0.2}, {"member": "cell 2, site 149 (Ga3)", "note": "Its own metals are Ga2.", "r²SCAN": -0.32, "HSE06": -0.48, "DD-PBE0": -1.07, "HISS": -0.93, "HSE06, relaxed": -0.53}, {"member": "cell 2, site 156 (Ga3)", "note": "Its own metals are Ga2.", "r²SCAN": 0.0, "HSE06": -0.21, "DD-PBE0": -0.75, "HISS": -0.5, "HSE06, relaxed": -0.24}, {"member": "cell 3, site 167 (Ga3)", "note": "Its own metals are Ga2.", "r²SCAN": 1.52, "HSE06": 1.44, "DD-PBE0": 1.07, "HISS": 1.59, "HSE06, relaxed": 1.42}, {"member": "cell 3, site 93 (Ga2Zn2)", "note": "Its own metals are Ga2.", "r²SCAN": 0.77, "HSE06": 0.56, "DD-PBE0": 0.05, "HISS": 0.37, "HSE06, relaxed": 0.54}, {"member": "cell 4, site 104 (Ga2Zn)", "note": "Its own metals are GaZn.", "r²SCAN": 1.05, "HSE06": 1.01, "DD-PBE0": 0.58, "HISS": 1.09, "HSE06, relaxed": 1.0}, {"member": "cell 4, site 161 (Ga2Zn)", "note": "Its own metals are GaZn.", "r²SCAN": 0.35, "HSE06": 0.17, "DD-PBE0": -0.37, "HISS": -0.06, "HSE06, relaxed": 0.14}, {"member": "cell 5, site 118 (Ga2Zn2)", "note": "Its own metals are GaZn. ", "r²SCAN": 1.38, "HSE06": 1.24, "DD-PBE0": 0.8, "HISS": 1.21, "HSE06, relaxed": 1.21}, {"member": "cell 5, site 164 (Ga2Zn)", "note": "Its own metals are GaZn.", "r²SCAN": 0.64, "HSE06": 0.47, "DD-PBE0": 0.0, "HISS": 0.39, "HSE06, relaxed": 0.46}, {"member": "cell 6, site 112 (Ga3)", "r²SCAN": 0.49, "HSE06": 0.32, "DD-PBE0": -0.2, "HISS": 0.07, "HSE06, relaxed": 0.3}, {"member": "cell 6, site 79 (Ga3)", "note": "Its own metals are Ga2.", "r²SCAN": 0.78, "HSE06": 0.53, "DD-PBE0": 0.0, "HISS": 0.3, "HSE06, relaxed": 0.51}, {"member": "cell 7, site 112 (Ga2Zn)", "r²SCAN": 0.62, "HSE06": 0.49, "DD-PBE0": 0.02, "HISS": 0.5, "HSE06, relaxed": 0.49}, {"member": "cell 7, site 136 (Ga2Zn)", "r²SCAN": 0.12, "HSE06": -0.12, "DD-PBE0": -0.7, "HISS": -0.47, "HSE06, relaxed": -0.11}, {"member": "cell 8, site 138 (Ga2Zn2)", "note": "Its own metals are Ga2Zn. ", "r²SCAN": 0.45, "HSE06": 0.22, "DD-PBE0": -0.33, "HISS": -0.11, "HSE06, relaxed": 0.19}, {"member": "cell 8, site 148 (Ga2Zn)", "note": "Its own metals are GaZn.", "r²SCAN": 0.86, "HSE06": 0.7, "DD-PBE0": 0.26, "HISS": 0.65, "HSE06, relaxed": 0.68}], "agreement": {"margin": 0.05, "all methods": {"on_each_member's_sign": {"agree": 6, "disagree": 5, "too_close_to_tell": 5}, "on_each_pair's_order": {"agree": 107, "disagree": 3, "too_close_to_tell": 10}}, "HSE06 against r²SCAN": {"on_each_member's_sign": {"agree": 14, "disagree": 1, "too_close_to_tell": 1}, "on_each_pair's_order": {"agree": 111, "disagree": 0, "too_close_to_tell": 9}, "mean_difference": -0.177, "mean_absolute_difference_as_percent_of_the_mean_size": 26.4, "mean_absolute_difference_in_changes_between_members_as_percent_of_their_mean_size": 12.2}, "DD-PBE0 against r²SCAN": {"on_each_member's_sign": {"agree": 6, "disagree": 5, "too_close_to_tell": 5}, "on_each_pair's_order": {"agree": 107, "disagree": 0, "too_close_to_tell": 13}, "mean_difference": -0.676, "mean_absolute_difference_as_percent_of_the_mean_size": 100.5, "mean_absolute_difference_in_changes_between_members_as_percent_of_their_mean_size": 22.5}, "HISS against r²SCAN": {"on_each_member's_sign": {"agree": 11, "disagree": 4, "too_close_to_tell": 1}, "on_each_pair's_order": {"agree": 107, "disagree": 3, "too_close_to_tell": 10}, "mean_difference": -0.343, "mean_absolute_difference_as_percent_of_the_mean_size": 53.0, "mean_absolute_difference_in_changes_between_members_as_percent_of_their_mean_size": 44.6}, "HSE06, relaxed against r²SCAN": {"on_each_member's_sign": {"agree": 14, "disagree": 1, "too_close_to_tell": 1}, "on_each_pair's_order": {"agree": 110, "disagree": 0, "too_close_to_tell": 10}, "mean_difference": -0.198, "mean_absolute_difference_as_percent_of_the_mean_size": 29.3, "mean_absolute_difference_in_changes_between_members_as_percent_of_their_mean_size": 12.5}}}, {"quantity": "the Fermi level at which the ion at charge +1 would take two electrons and part into a neutral vacancy and a distant ion, from the conduction edge, in eV", "methods_and_checks": ["Plane-wave PAW DFT in our DFT code, in periodic amorphous cells of about 72 metal atoms that a learned potential quenched and r²SCAN relaxed. r²SCAN found the structures, and the hybrids are single points there. DD-PBE0 has 1/ε∞ of exact exchange, and HISS is a double range-separated hybrid. Each site is an O that was chosen at random, apart from its cell's others. \"HSE06, relaxed\" is no single point, but has each structure converged again in HSE06. At each charge DFT relaxed starting structures about the site. Where a first round of those gave a form of the wanted sort, with an even number of electrons, a learned potential proposed more. The lowest form of that sort was taken, which needn't be the lowest in the cell. Where hops were searched, it then settled, step by step, into any lower minimum that it reaches with its charge kept, either over less than 0.2 eV or, if that minimum is no hop away, by a way no higher than its lowest hop. The film wasn't annealed about it. At +1 it's the ion F⁻ at the chosen O's site, or within 2.5 Å of it. At −1, r²SCAN searched for a form that traps two further electrons on metals, of which one lies within 4.2 Å of that site or of the ion. Where there is none, or the level (+1/−1) lies over the conduction edge, it's a shallow donor as far as this search shows, and any such trap is at most metastable. Its starts had the ion at or beside its site, so that form and level are for an ion that has had no time to diffuse away. Parting into a neutral vacancy and a distant ion is often lower, and is estimated apart, where both were calculated. That adds the vacancy's formation energy to that of the added ion that is its cell's lowest in r²SCAN, with no interaction or barrier. Charge 0 wasn't searched, since all three traps of one electron that we tested gave it to the band in a larger cell. A formation energy has the Fermi level at the same method's conduction edge, counts F from ½F₂ and O from ½O₂ at rest, and has Kumagai and Oba's correction for a charge's images. A level (q/q′) is the Fermi level at which those charges' lowest forms tie. Unless they say otherwise, levels are counted from the same method's conduction edge in the perfect cell, with its atoms at rest, so a positive one is in the band. The valence edge is that cell's highest filled level, and a level under it means that the holes would rather be in the band. Two charges' forms may lie at different places, and what is calculated from both then includes the energy of that move. A site that has no such form, as one that traps nothing, has no value. At 30 sites of ten such defects in three compositions, r²SCAN's search was repeated with up to twice the starts and other random shakes. Of their 55 forms, 51 kept their energy within 0.05 eV. The other four differed by 0.3 to 0.5 eV (20 to 35% of r²SCAN's mean gap), two each way, so a search can miss a lower form. The two that fell were among the five traps beside F or Cl, so the level (+1/−1) may well be too high, there by 0.15 eV. In cells four times as large, relaxed again in r²SCAN at the lower cutoff and with no new search, 55 formation energies moved by 0.13 eV, and 39 levels by 0.12 (root mean squares; both about 9% of that gap). Those of charged added O, of two holes and of two trapped electrons moved by up to 0.5. At the same structures, 16 r²SCAN levels differed in VASP by 0.04 eV, and 47 formation energies by 0.08 (root mean squares; 3 and 6% of that gap). From each method's conduction edge, 27 two-electron levels of added O, and of N, F or Cl in an O's place, lay on average 0.60 eV higher in r²SCAN than in the RPA with G₀W₀'s edge, and 0.42 higher in HSE06 (20 and 14% of G₀W₀'s gap). DD-PBE0's and HISS's differed from the RPA's by 2 and 4% of it (root mean squares). No energy or level of this defect in an amorphous film was compared with a measurement, so those and their trends with composition are unchecked. In crystals, the enthalpies of making ZnF₂ and GaF₃ from their metals' oxides and F₂, with O₂ given off, were compared with measured ones, at 298 K and with r²SCAN's harmonic modes. HSE06's were 2.5% off (0.05 eV for each F; a root mean square), within our bar of 0.2 eV, r²SCAN's and DD-PBE0's 3%, and HISS's 6%. In crystalline In₂O₃ and ZnO, r²SCAN's search found no form that traps further electrons. That agrees with measured films of In₂O₃ and (Mg,Zn)O, in which F is a shallow donor, though most of their F gives no carrier. HSE06's gap of amorphous InGaZnO₄ is 21% under measured ones, and DD-PBE0's and HISS's are 8 to 9% over."], "members": [{"member": "cell 1, site 114 (Ga3)", "r²SCAN": 0.27, "HSE06": -0.03, "DD-PBE0": -0.55, "HISS": -0.35, "HSE06, relaxed": -0.06}, {"member": "cell 1, site 127 (Ga2Zn)", "note": "A form of it settled lower while its hops were searched.", "r²SCAN": 0.22, "HSE06": -0.04, "DD-PBE0": -0.54, "HISS": -0.34, "HSE06, relaxed": -0.07}, {"member": "cell 2, site 149 (Ga3)", "note": "A form of it settled lower while its hops were searched.", "r²SCAN": 0.71, "HSE06": 0.5, "DD-PBE0": -0.01, "HISS": 0.23, "HSE06, relaxed": 0.47}, {"member": "cell 2, site 156 (Ga3)", "r²SCAN": 0.55, "HSE06": 0.3, "DD-PBE0": -0.2, "HISS": 0.08, "HSE06, relaxed": 0.27}, {"member": "cell 3, site 167 (Ga3)", "note": "A form of it settled lower while its hops were searched.", "r²SCAN": 0.5, "HSE06": 0.25, "DD-PBE0": -0.3, "HISS": -0.11, "HSE06, relaxed": 0.22}, {"member": "cell 3, site 93 (Ga2Zn2)", "r²SCAN": 0.59, "HSE06": 0.37, "DD-PBE0": -0.16, "HISS": 0.06, "HSE06, relaxed": 0.34}, {"member": "cell 4, site 104 (Ga2Zn)", "r²SCAN": 0.41, "HSE06": 0.18, "DD-PBE0": -0.32, "HISS": -0.06, "HSE06, relaxed": 0.17}, {"member": "cell 4, site 161 (Ga2Zn)", "r²SCAN": 0.42, "HSE06": 0.18, "DD-PBE0": -0.34, "HISS": -0.08, "HSE06, relaxed": 0.15}, {"member": "cell 5, site 164 (Ga2Zn)", "note": "A form of it settled lower while its hops were searched.", "r²SCAN": 0.19, "HSE06": -0.1, "DD-PBE0": -0.62, "HISS": -0.37, "HSE06, relaxed": -0.12}, {"member": "cell 6, site 112 (Ga3)", "r²SCAN": 0.13, "HSE06": -0.1, "DD-PBE0": -0.62, "HISS": -0.43, "HSE06, relaxed": -0.12}, {"member": "cell 6, site 79 (Ga3)", "r²SCAN": 0.22, "HSE06": 0.0, "DD-PBE0": -0.51, "HISS": -0.27, "HSE06, relaxed": -0.01}, {"member": "cell 7, site 112 (Ga2Zn)", "note": "A form of it settled lower while its hops were searched.", "r²SCAN": 0.59, "HSE06": 0.33, "DD-PBE0": -0.23, "HISS": -0.05, "HSE06, relaxed": 0.31}, {"member": "cell 7, site 136 (Ga2Zn)", "note": "A form of it settled lower while its hops were searched.", "r²SCAN": 0.17, "HSE06": -0.11, "DD-PBE0": -0.65, "HISS": -0.48, "HSE06, relaxed": -0.11}, {"member": "cell 8, site 148 (Ga2Zn)", "r²SCAN": 0.37, "HSE06": 0.11, "DD-PBE0": -0.4, "HISS": -0.12, "HSE06, relaxed": 0.09}], "agreement": {"margin": 0.05, "all methods": {"on_each_member's_sign": {"agree": 0, "disagree": 13, "too_close_to_tell": 1}, "on_each_pair's_order": {"agree": 66, "disagree": 0, "too_close_to_tell": 25}}, "HSE06 against r²SCAN": {"on_each_member's_sign": {"agree": 8, "disagree": 3, "too_close_to_tell": 3}, "on_each_pair's_order": {"agree": 74, "disagree": 0, "too_close_to_tell": 17}, "mean_difference": -0.25, "mean_absolute_difference_as_percent_of_the_mean_size": 65.5, "mean_absolute_difference_in_changes_between_members_as_percent_of_their_mean_size": 14.5}, "DD-PBE0 against r²SCAN": {"on_each_member's_sign": {"agree": 0, "disagree": 13, "too_close_to_tell": 1}, "on_each_pair's_order": {"agree": 72, "disagree": 0, "too_close_to_tell": 19}, "mean_difference": -0.771, "mean_absolute_difference_as_percent_of_the_mean_size": 202.1, "mean_absolute_difference_in_changes_between_members_as_percent_of_their_mean_size": 19.2}, "HISS against r²SCAN": {"on_each_member's_sign": {"agree": 3, "disagree": 10, "too_close_to_tell": 1}, "on_each_pair's_order": {"agree": 69, "disagree": 0, "too_close_to_tell": 22}, "mean_difference": -0.545, "mean_absolute_difference_as_percent_of_the_mean_size": 142.9, "mean_absolute_difference_in_changes_between_members_as_percent_of_their_mean_size": 34.4}, "HSE06, relaxed against r²SCAN": {"on_each_member's_sign": {"agree": 8, "disagree": 5, "too_close_to_tell": 1}, "on_each_pair's_order": {"agree": 71, "disagree": 0, "too_close_to_tell": 20}, "mean_difference": -0.272, "mean_absolute_difference_as_percent_of_the_mean_size": 71.3, "mean_absolute_difference_in_changes_between_members_as_percent_of_their_mean_size": 14.6}}}, {"quantity": "the energy of filling the same site's vacancy from ½F₂, from charge 0 to +1, with electrons at the conduction edge, in eV", "methods_and_checks": ["Plane-wave PAW DFT in our DFT code, in periodic amorphous cells of about 72 metal atoms that a learned potential quenched and r²SCAN relaxed. r²SCAN found the structures, and the hybrids are single points there. DD-PBE0 has 1/ε∞ of exact exchange, and HISS is a double range-separated hybrid. Each site is an O that was chosen at random, apart from its cell's others. \"HSE06, relaxed\" is no single point, but has each structure converged again in HSE06. At each charge DFT relaxed starting structures about the site. Where a first round of those gave a form of the wanted sort, with an even number of electrons, a learned potential proposed more. The lowest form of that sort was taken, which needn't be the lowest in the cell. Where hops were searched, it then settled, step by step, into any lower minimum that it reaches with its charge kept, either over less than 0.2 eV or, if that minimum is no hop away, by a way no higher than its lowest hop. The film wasn't annealed about it. At +1 it's the ion F⁻ at the chosen O's site, or within 2.5 Å of it. At −1, r²SCAN searched for a form that traps two further electrons on metals, of which one lies within 4.2 Å of that site or of the ion. Where there is none, or the level (+1/−1) lies over the conduction edge, it's a shallow donor as far as this search shows, and any such trap is at most metastable. Its starts had the ion at or beside its site, so that form and level are for an ion that has had no time to diffuse away. Parting into a neutral vacancy and a distant ion is often lower, and is estimated apart, where both were calculated. That adds the vacancy's formation energy to that of the added ion that is its cell's lowest in r²SCAN, with no interaction or barrier. Charge 0 wasn't searched, since all three traps of one electron that we tested gave it to the band in a larger cell. A formation energy has the Fermi level at the same method's conduction edge, counts F from ½F₂ and O from ½O₂ at rest, and has Kumagai and Oba's correction for a charge's images. A level (q/q′) is the Fermi level at which those charges' lowest forms tie. Unless they say otherwise, levels are counted from the same method's conduction edge in the perfect cell, with its atoms at rest, so a positive one is in the band. The valence edge is that cell's highest filled level, and a level under it means that the holes would rather be in the band. Two charges' forms may lie at different places, and what is calculated from both then includes the energy of that move. A site that has no such form, as one that traps nothing, has no value. At 30 sites of ten such defects in three compositions, r²SCAN's search was repeated with up to twice the starts and other random shakes. Of their 55 forms, 51 kept their energy within 0.05 eV. The other four differed by 0.3 to 0.5 eV (20 to 35% of r²SCAN's mean gap), two each way, so a search can miss a lower form. The two that fell were among the five traps beside F or Cl, so the level (+1/−1) may well be too high, there by 0.15 eV. In cells four times as large, relaxed again in r²SCAN at the lower cutoff and with no new search, 55 formation energies moved by 0.13 eV, and 39 levels by 0.12 (root mean squares; both about 9% of that gap). Those of charged added O, of two holes and of two trapped electrons moved by up to 0.5. At the same structures, 16 r²SCAN levels differed in VASP by 0.04 eV, and 47 formation energies by 0.08 (root mean squares; 3 and 6% of that gap). From each method's conduction edge, 27 two-electron levels of added O, and of N, F or Cl in an O's place, lay on average 0.60 eV higher in r²SCAN than in the RPA with G₀W₀'s edge, and 0.42 higher in HSE06 (20 and 14% of G₀W₀'s gap). DD-PBE0's and HISS's differed from the RPA's by 2 and 4% of it (root mean squares). No energy or level of this defect in an amorphous film was compared with a measurement, so those and their trends with composition are unchecked. In crystals, the enthalpies of making ZnF₂ and GaF₃ from their metals' oxides and F₂, with O₂ given off, were compared with measured ones, at 298 K and with r²SCAN's harmonic modes. HSE06's were 2.5% off (0.05 eV for each F; a root mean square), within our bar of 0.2 eV, r²SCAN's and DD-PBE0's 3%, and HISS's 6%. In crystalline In₂O₃ and ZnO, r²SCAN's search found no form that traps further electrons. That agrees with measured films of In₂O₃ and (Mg,Zn)O, in which F is a shallow donor, though most of their F gives no carrier. HSE06's gap of amorphous InGaZnO₄ is 21% under measured ones, and DD-PBE0's and HISS's are 8 to 9% over."], "members": [{"member": "cell 1, site 114 (Ga3)", "r²SCAN": -4.18, "HSE06": -3.71, "DD-PBE0": -3.3, "HISS": -3.74, "HSE06, relaxed": -3.68}, {"member": "cell 1, site 127 (Ga2Zn)", "r²SCAN": -4.09, "HSE06": -3.7, "DD-PBE0": -3.32, "HISS": -3.76, "HSE06, relaxed": -3.66}, {"member": "cell 2, site 149 (Ga3)", "r²SCAN": -5.19, "HSE06": -4.76, "DD-PBE0": -4.34, "HISS": -4.73, "HSE06, relaxed": -4.73}, {"member": "cell 2, site 156 (Ga3)", "r²SCAN": -4.87, "HSE06": -4.37, "DD-PBE0": -3.96, "HISS": -4.42, "HSE06, relaxed": -4.34}, {"member": "cell 3, site 167 (Ga3)", "r²SCAN": -4.44, "HSE06": -3.96, "DD-PBE0": -3.49, "HISS": -3.88, "HSE06, relaxed": -3.92}, {"member": "cell 3, site 93 (Ga2Zn2)", "r²SCAN": -4.62, "HSE06": -4.19, "DD-PBE0": -3.78, "HISS": -4.23, "HSE06, relaxed": -4.16}, {"member": "cell 4, site 104 (Ga2Zn)", "r²SCAN": -4.31, "HSE06": -3.89, "DD-PBE0": -3.5, "HISS": -3.95, "HSE06, relaxed": -3.88}, {"member": "cell 4, site 161 (Ga2Zn)", "r²SCAN": -4.34, "HSE06": -3.88, "DD-PBE0": -3.46, "HISS": -3.91, "HSE06, relaxed": -3.84}, {"member": "cell 5, site 164 (Ga2Zn)", "r²SCAN": -4.67, "HSE06": -4.25, "DD-PBE0": -3.94, "HISS": -4.53, "HSE06, relaxed": -4.23}, {"member": "cell 6, site 112 (Ga3)", "r²SCAN": -3.64, "HSE06": -3.22, "DD-PBE0": -2.82, "HISS": -3.19, "HSE06, relaxed": -3.19}, {"member": "cell 6, site 79 (Ga3)", "r²SCAN": -3.81, "HSE06": -3.42, "DD-PBE0": -3.04, "HISS": -3.51, "HSE06, relaxed": -3.4}, {"member": "cell 7, site 112 (Ga2Zn)", "r²SCAN": -4.72, "HSE06": -4.26, "DD-PBE0": -3.8, "HISS": -4.16, "HSE06, relaxed": -4.2}, {"member": "cell 7, site 136 (Ga2Zn)", "r²SCAN": -3.87, "HSE06": -3.37, "DD-PBE0": -2.95, "HISS": -3.3, "HSE06, relaxed": -3.36}, {"member": "cell 8, site 148 (Ga2Zn)", "r²SCAN": -4.41, "HSE06": -3.96, "DD-PBE0": -3.56, "HISS": -4.05, "HSE06, relaxed": -3.94}], "agreement": {"margin": 0.05, "all methods": {"on_each_member's_sign": {"agree": 14, "disagree": 0}, "on_each_pair's_order": {"agree": 81, "disagree": 4, "too_close_to_tell": 6}}, "HSE06 against r²SCAN": {"on_each_member's_sign": {"agree": 14, "disagree": 0}, "on_each_pair's_order": {"agree": 85, "disagree": 0, "too_close_to_tell": 6}, "mean_difference": 0.444, "mean_absolute_difference_as_percent_of_the_mean_size": 10.2, "mean_absolute_difference_in_changes_between_members_as_percent_of_their_mean_size": 8.3}, "DD-PBE0 against r²SCAN": {"on_each_member's_sign": {"agree": 14, "disagree": 0}, "on_each_pair's_order": {"agree": 81, "disagree": 1, "too_close_to_tell": 9}, "mean_difference": 0.85, "mean_absolute_difference_as_percent_of_the_mean_size": 19.5, "mean_absolute_difference_in_changes_between_members_as_percent_of_their_mean_size": 15.1}, "HISS against r²SCAN": {"on_each_member's_sign": {"agree": 14, "disagree": 0}, "on_each_pair's_order": {"agree": 81, "disagree": 4, "too_close_to_tell": 6}, "mean_difference": 0.414, "mean_absolute_difference_as_percent_of_the_mean_size": 9.5, "mean_absolute_difference_in_changes_between_members_as_percent_of_their_mean_size": 25.7}, "HSE06, relaxed against r²SCAN": {"on_each_member's_sign": {"agree": 14, "disagree": 0}, "on_each_pair's_order": {"agree": 83, "disagree": 0, "too_close_to_tell": 8}, "mean_difference": 0.474, "mean_absolute_difference_as_percent_of_the_mean_size": 10.8, "mean_absolute_difference_in_changes_between_members_as_percent_of_their_mean_size": 9.2}}}, {"quantity": "the energy of filling the same site's vacancy from ½F₂, from charge +2 to +1, with electrons at the conduction edge, in eV", "methods_and_checks": ["Plane-wave PAW DFT in our DFT code, in periodic amorphous cells of about 72 metal atoms that a learned potential quenched and r²SCAN relaxed. r²SCAN found the structures, and the hybrids are single points there. DD-PBE0 has 1/ε∞ of exact exchange, and HISS is a double range-separated hybrid. Each site is an O that was chosen at random, apart from its cell's others. \"HSE06, relaxed\" is no single point, but has each structure converged again in HSE06. At each charge DFT relaxed starting structures about the site. Where a first round of those gave a form of the wanted sort, with an even number of electrons, a learned potential proposed more. The lowest form of that sort was taken, which needn't be the lowest in the cell. Where hops were searched, it then settled, step by step, into any lower minimum that it reaches with its charge kept, either over less than 0.2 eV or, if that minimum is no hop away, by a way no higher than its lowest hop. The film wasn't annealed about it. At +1 it's the ion F⁻ at the chosen O's site, or within 2.5 Å of it. At −1, r²SCAN searched for a form that traps two further electrons on metals, of which one lies within 4.2 Å of that site or of the ion. Where there is none, or the level (+1/−1) lies over the conduction edge, it's a shallow donor as far as this search shows, and any such trap is at most metastable. Its starts had the ion at or beside its site, so that form and level are for an ion that has had no time to diffuse away. Parting into a neutral vacancy and a distant ion is often lower, and is estimated apart, where both were calculated. That adds the vacancy's formation energy to that of the added ion that is its cell's lowest in r²SCAN, with no interaction or barrier. Charge 0 wasn't searched, since all three traps of one electron that we tested gave it to the band in a larger cell. A formation energy has the Fermi level at the same method's conduction edge, counts F from ½F₂ and O from ½O₂ at rest, and has Kumagai and Oba's correction for a charge's images. A level (q/q′) is the Fermi level at which those charges' lowest forms tie. Unless they say otherwise, levels are counted from the same method's conduction edge in the perfect cell, with its atoms at rest, so a positive one is in the band. The valence edge is that cell's highest filled level, and a level under it means that the holes would rather be in the band. Two charges' forms may lie at different places, and what is calculated from both then includes the energy of that move. A site that has no such form, as one that traps nothing, has no value. At 30 sites of ten such defects in three compositions, r²SCAN's search was repeated with up to twice the starts and other random shakes. Of their 55 forms, 51 kept their energy within 0.05 eV. The other four differed by 0.3 to 0.5 eV (20 to 35% of r²SCAN's mean gap), two each way, so a search can miss a lower form. The two that fell were among the five traps beside F or Cl, so the level (+1/−1) may well be too high, there by 0.15 eV. In cells four times as large, relaxed again in r²SCAN at the lower cutoff and with no new search, 55 formation energies moved by 0.13 eV, and 39 levels by 0.12 (root mean squares; both about 9% of that gap). Those of charged added O, of two holes and of two trapped electrons moved by up to 0.5. At the same structures, 16 r²SCAN levels differed in VASP by 0.04 eV, and 47 formation energies by 0.08 (root mean squares; 3 and 6% of that gap). From each method's conduction edge, 27 two-electron levels of added O, and of N, F or Cl in an O's place, lay on average 0.60 eV higher in r²SCAN than in the RPA with G₀W₀'s edge, and 0.42 higher in HSE06 (20 and 14% of G₀W₀'s gap). DD-PBE0's and HISS's differed from the RPA's by 2 and 4% of it (root mean squares). No energy or level of this defect in an amorphous film was compared with a measurement, so those and their trends with composition are unchecked. In crystals, the enthalpies of making ZnF₂ and GaF₃ from their metals' oxides and F₂, with O₂ given off, were compared with measured ones, at 298 K and with r²SCAN's harmonic modes. HSE06's were 2.5% off (0.05 eV for each F; a root mean square), within our bar of 0.2 eV, r²SCAN's and DD-PBE0's 3%, and HISS's 6%. In crystalline In₂O₃ and ZnO, r²SCAN's search found no form that traps further electrons. That agrees with measured films of In₂O₃ and (Mg,Zn)O, in which F is a shallow donor, though most of their F gives no carrier. HSE06's gap of amorphous InGaZnO₄ is 21% under measured ones, and DD-PBE0's and HISS's are 8 to 9% over."], "members": [{"member": "cell 1, site 114 (Ga3)", "r²SCAN": -5.5, "HSE06": -5.54, "DD-PBE0": -6.15, "HISS": -6.18, "HSE06, relaxed": -5.55}, {"member": "cell 1, site 127 (Ga2Zn)", "r²SCAN": -3.8, "HSE06": -3.89, "DD-PBE0": -4.57, "HISS": -4.57, "HSE06, relaxed": -3.91}, {"member": "cell 2, site 149 (Ga3)", "r²SCAN": -4.36, "HSE06": -4.41, "DD-PBE0": -5.07, "HISS": -5.14, "HSE06, relaxed": -4.42}, {"member": "cell 2, site 156 (Ga3)", "r²SCAN": -4.69, "HSE06": -4.76, "DD-PBE0": -5.43, "HISS": -5.46, "HSE06, relaxed": -4.78}, {"member": "cell 3, site 167 (Ga3)", "r²SCAN": -5.22, "HSE06": -5.18, "DD-PBE0": -5.76, "HISS": -5.73, "HSE06, relaxed": -5.19}, {"member": "cell 3, site 93 (Ga2Zn2)", "r²SCAN": -4.84, "HSE06": -4.88, "DD-PBE0": -5.52, "HISS": -5.53, "HSE06, relaxed": -4.89}, {"member": "cell 4, site 104 (Ga2Zn)", "r²SCAN": -5.19, "HSE06": -5.35, "DD-PBE0": -6.03, "HISS": -6.12}, {"member": "cell 4, site 161 (Ga2Zn)", "r²SCAN": -4.69, "HSE06": -4.72, "DD-PBE0": -5.33, "HISS": -5.37, "HSE06, relaxed": -4.76}, {"member": "cell 5, site 164 (Ga2Zn)", "r²SCAN": -5.36, "HSE06": -5.42, "DD-PBE0": -6.11, "HISS": -6.19, "HSE06, relaxed": -5.43}, {"member": "cell 6, site 112 (Ga3)", "r²SCAN": -4.66, "HSE06": -4.74, "DD-PBE0": -5.39, "HISS": -5.37, "HSE06, relaxed": -4.75}, {"member": "cell 6, site 79 (Ga3)", "r²SCAN": -4.6, "HSE06": -4.74, "DD-PBE0": -5.45, "HISS": -5.55, "HSE06, relaxed": -4.76}, {"member": "cell 7, site 112 (Ga2Zn)", "r²SCAN": -5.32, "HSE06": -5.43, "DD-PBE0": -6.09, "HISS": -6.1, "HSE06, relaxed": -5.46}, {"member": "cell 7, site 136 (Ga2Zn)", "r²SCAN": -4.3, "HSE06": -4.34, "DD-PBE0": -4.98, "HISS": -4.97, "HSE06, relaxed": -4.35}, {"member": "cell 8, site 148 (Ga2Zn)", "r²SCAN": -5.19, "HSE06": -5.35, "DD-PBE0": -6.05, "HISS": -6.19, "HSE06, relaxed": -5.37}], "agreement": {"margin": 0.05, "all methods": {"on_each_member's_sign": {"agree": 14, "disagree": 0}, "on_each_pair's_order": {"agree": 75, "disagree": 4, "too_close_to_tell": 12}}, "HSE06 against r²SCAN": {"on_each_member's_sign": {"agree": 14, "disagree": 0}, "on_each_pair's_order": {"agree": 81, "disagree": 0, "too_close_to_tell": 10}, "mean_difference": -0.0736, "mean_absolute_difference_as_percent_of_the_mean_size": 1.6, "mean_absolute_difference_in_changes_between_members_as_percent_of_their_mean_size": 11.3}, "DD-PBE0 against r²SCAN": {"on_each_member's_sign": {"agree": 14, "disagree": 0}, "on_each_pair's_order": {"agree": 79, "disagree": 2, "too_close_to_tell": 10}, "mean_difference": -0.729, "mean_absolute_difference_as_percent_of_the_mean_size": 15.1, "mean_absolute_difference_in_changes_between_members_as_percent_of_their_mean_size": 18.4}, "HISS against r²SCAN": {"on_each_member's_sign": {"agree": 14, "disagree": 0}, "on_each_pair's_order": {"agree": 75, "disagree": 4, "too_close_to_tell": 12}, "mean_difference": -0.768, "mean_absolute_difference_as_percent_of_the_mean_size": 15.9, "mean_absolute_difference_in_changes_between_members_as_percent_of_their_mean_size": 26.3}, "HSE06, relaxed against r²SCAN": {"on_each_member's_sign": {"agree": 13, "disagree": 0}, "on_each_pair's_order": {"agree": 70, "disagree": 0, "too_close_to_tell": 8}, "mean_difference": -0.0838, "mean_absolute_difference_as_percent_of_the_mean_size": 1.8, "mean_absolute_difference_in_changes_between_members_as_percent_of_their_mean_size": 10.8}}}, {"quantity": "the barrier of the lowest hop found at charge +1 (F moves to another place), in eV", "methods_and_checks": ["Plane-wave PAW DFT in our DFT code, in periodic amorphous cells of about 72 metal atoms that a learned potential quenched and r²SCAN relaxed. r²SCAN found the structures, and the hybrids are single points there. DD-PBE0 has 1/ε∞ of exact exchange, and HISS is a double range-separated hybrid. Each site is an O that was chosen at random, apart from its cell's others. \"HSE06, relaxed\" is no single point, but has each structure converged again in HSE06. At each charge DFT relaxed starting structures about the site. Where a first round of those gave a form of the wanted sort, with an even number of electrons, a learned potential proposed more. The lowest form of that sort was taken, which needn't be the lowest in the cell. Where hops were searched, it then settled, step by step, into any lower minimum that it reaches with its charge kept, either over less than 0.2 eV or, if that minimum is no hop away, by a way no higher than its lowest hop. The film wasn't annealed about it. At +1 it's the ion F⁻ at the chosen O's site, or within 2.5 Å of it. At −1, r²SCAN searched for a form that traps two further electrons on metals, of which one lies within 4.2 Å of that site or of the ion. Where there is none, or the level (+1/−1) lies over the conduction edge, it's a shallow donor as far as this search shows, and any such trap is at most metastable. Its starts had the ion at or beside its site, so that form and level are for an ion that has had no time to diffuse away. Parting into a neutral vacancy and a distant ion is often lower, and is estimated apart, where both were calculated. That adds the vacancy's formation energy to that of the added ion that is its cell's lowest in r²SCAN, with no interaction or barrier. Charge 0 wasn't searched, since all three traps of one electron that we tested gave it to the band in a larger cell. A hop moves the defect by over 1.5 Å, or changes which anions are bonded to each other. It keeps its charge all the way, and in r²SCAN has a barrier back of at least 0.15 eV. Ways on which the charge leaves for a band weren't aimed at, and don't count. A move of under 2.5 Å counts only if the ion both loses a metal and gains one. Changing places with an O was hardly searched. A hop may only cross the void that it's in, and leaving that can take several times as much, so the lowest doesn't show how mobile it is. Its hops were aimed at places between the film's atoms. Most leave its own site vacant, though an O may move in. Those by way of a second vacancy, which may be far lower, weren't searched. A hop's barrier is r²SCAN's highest saddle over the start, with no zero-point energy or correction for images. Where it has several, those within 0.1 eV of that one were tested too, and some lower ones, as where its prefactor is large. Its rate adds the waiting time over any of them that lengthens the wait by a quarter or more in some method. An untested one may still be the slowest. A rate is along that one way, and counts no time in any minimum but the start. A hop's end may fall further. A single hop may be undone, so these aren't the activation energies of diffusion. A hop is a site's lowest of its sort in r²SCAN, even where the defect would sooner ionise. A site has no value where none of that sort was converged, and may have none where its search suggests a lower one, so those that have one needn't be typical. Nor has it one in a method in which the hop is shallow, with a filled level at its start or a counted saddle over the conduction edge or within 0.3 eV of it. Of a site's hops that end with the same sort of bonds among anions, only the lowest counts, and none does where a lower way was left unjoined. At 14 sites of seven such defects in two compositions, r²SCAN's search was repeated with about twice the starts and paths. Two, of F and Cl in an O's place, found lower starts and hadn't ended. Of the others' 14 lowest barriers, eight stayed within 0.05 eV, and six fell, by 3 to 23%, so a lower hop is often missed. Converged again in cells four times as large, in r²SCAN at the lower cutoff, 13 barriers moved by 0.06 eV (root mean square; 4% of their mean), and one of them by about 20%. Another, which moves 26 atoms, didn't converge there. At the same structures, 94 r²SCAN barriers, none of them O₂'s, differed in VASP by 0.05 eV (root mean square; 4% of their mean), and the oxide ion's by 9%. Against the RPA at the same structures, 131 barriers of F, Cl, N₂ and the oxide ion differed by 8% in r²SCAN, 4% in HSE06, 5% in DD-PBE0 and 14% in HISS (root mean squares, over their mean of 1.3 eV). These defects' prefactors weren't tested, and nor was the harmonic approximation. We know of no measured barrier or rate that is surely this defect's, so these values are unchecked."], "members": [{"member": "cell 1, site 114 (Ga3)", "r²SCAN": 1.98, "HSE06": 1.97, "DD-PBE0": 2.05, "HISS": 2.22, "HSE06, relaxed": 1.98}, {"member": "cell 1, site 127 (Ga2Zn)", "note": "It starts from a lower form than the first search's, into which it settled.", "r²SCAN": 1.48, "HSE06": 1.51, "DD-PBE0": 1.53, "HISS": 1.58, "HSE06, relaxed": 1.51}, {"member": "cell 2, site 149 (Ga3)", "note": "Its own metals are Ga2. It starts from a lower form than the first search's, into which it settled.", "r²SCAN": 0.98, "HSE06": 0.99, "DD-PBE0": 1.02, "HISS": 1.08, "HSE06, relaxed": 0.99}, {"member": "cell 2, site 156 (Ga3)", "note": "Its own metals are Ga2.", "r²SCAN": 0.95, "HSE06": 1.0, "DD-PBE0": 1.03, "HISS": 1.13, "HSE06, relaxed": 1.0}, {"member": "cell 3, site 167 (Ga3)", "note": "Its own metals are Ga2. It starts from a lower form than the first search's, into which it settled.", "r²SCAN": 2.18, "HSE06": 2.19, "DD-PBE0": 2.21, "HISS": 2.29, "HSE06, relaxed": 2.19}, {"member": "cell 3, site 93 (Ga2Zn2)", "note": "Its own metals are GaZn.", "r²SCAN": 1.73, "HSE06": 1.76, "DD-PBE0": 1.73, "HISS": 1.8, "HSE06, relaxed": 1.76}, {"member": "cell 4, site 104 (Ga2Zn)", "r²SCAN": 1.08, "HSE06": 1.1, "DD-PBE0": 1.18, "HISS": 1.32, "HSE06, relaxed": 1.11}, {"member": "cell 4, site 161 (Ga2Zn)", "note": "Its own metals are GaZn.", "r²SCAN": 1.73, "HSE06": 1.62, "DD-PBE0": 1.49, "HISS": 1.36, "HSE06, relaxed": 1.64}, {"member": "cell 5, site 118 (Ga2Zn2)", "note": "Its own metals are Ga2.", "r²SCAN": 1.81, "HSE06": 1.8, "DD-PBE0": 1.82, "HISS": 1.84, "HSE06, relaxed": 1.8}, {"member": "cell 5, site 164 (Ga2Zn)", "note": "Its own metals are GaZn. It starts from a lower form than the first search's, into which it settled.", "r²SCAN": 1.65, "HSE06": 1.67, "DD-PBE0": 1.68, "HISS": 1.72, "HSE06, relaxed": 1.67}, {"member": "cell 6, site 112 (Ga3)", "note": "Its own metals are Ga2.", "r²SCAN": 1.62, "HSE06": 1.69, "DD-PBE0": 1.73, "HISS": 1.81, "HSE06, relaxed": 1.7}, {"member": "cell 6, site 79 (Ga3)", "note": "Its own metals are Ga2.", "r²SCAN": 1.34, "HSE06": 1.45, "DD-PBE0": 1.56, "HISS": 1.7, "HSE06, relaxed": 1.45}, {"member": "cell 7, site 112 (Ga2Zn)", "note": "Its own metals are GaZn. It starts from a lower form than the first search's, into which it settled.", "r²SCAN": 1.7, "HSE06": 1.75, "DD-PBE0": 1.82, "HISS": 1.91, "HSE06, relaxed": 1.75}, {"member": "cell 7, site 136 (Ga2Zn)", "note": "Its own metals are GaZn.", "r²SCAN": 1.07, "HSE06": 1.09, "DD-PBE0": 1.14, "HISS": 1.19, "HSE06, relaxed": 1.1}, {"member": "cell 8, site 138 (Ga2Zn2)", "note": "Its own metals are GaZn2.", "r²SCAN": 1.6, "HSE06": 1.66, "DD-PBE0": 1.72, "HISS": 1.82, "HSE06, relaxed": 1.67}, {"member": "cell 8, site 148 (Ga2Zn)", "note": "Its own metals are GaZn.", "r²SCAN": 1.64, "HSE06": 1.69, "DD-PBE0": 1.74, "HISS": 1.89, "HSE06, relaxed": 1.69}], "agreement": {"margin": 0.05, "all methods": {"on_each_member's_sign": {"agree": 16, "disagree": 0}, "on_each_pair's_order": {"agree": 88, "disagree": 9, "too_close_to_tell": 23}}, "HSE06 against r²SCAN": {"on_each_member's_sign": {"agree": 16, "disagree": 0}, "on_each_pair's_order": {"agree": 102, "disagree": 2, "too_close_to_tell": 16}, "mean_difference": 0.025, "mean_absolute_difference_as_percent_of_the_mean_size": 2.7, "mean_absolute_difference_in_changes_between_members_as_percent_of_their_mean_size": 12.0}, "DD-PBE0 against r²SCAN": {"on_each_member's_sign": {"agree": 16, "disagree": 0}, "on_each_pair's_order": {"agree": 96, "disagree": 5, "too_close_to_tell": 19}, "mean_difference": 0.0569, "mean_absolute_difference_as_percent_of_the_mean_size": 5.7, "mean_absolute_difference_in_changes_between_members_as_percent_of_their_mean_size": 22.8}, "HISS against r²SCAN": {"on_each_member's_sign": {"agree": 16, "disagree": 0}, "on_each_pair's_order": {"agree": 90, "disagree": 9, "too_close_to_tell": 21}, "mean_difference": 0.133, "mean_absolute_difference_as_percent_of_the_mean_size": 11.7, "mean_absolute_difference_in_changes_between_members_as_percent_of_their_mean_size": 38.2}, "HSE06, relaxed against r²SCAN": {"on_each_member's_sign": {"agree": 16, "disagree": 0}, "on_each_pair's_order": {"agree": 101, "disagree": 1, "too_close_to_tell": 18}, "mean_difference": 0.0294, "mean_absolute_difference_as_percent_of_the_mean_size": 2.7, "mean_absolute_difference_in_changes_between_members_as_percent_of_their_mean_size": 11.6}}}]}